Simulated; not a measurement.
{"formula": "K2CuNbS4", "space_group": "Fddd", "property": "relaxed structure and ground state", "method": {"name": "r²SCAN", "program": "ABINIT 10.8.3", "in_general": "The crystal is relaxed with density functional theory in ABINIT, a plane-wave PAW code, using r²SCAN, a meta-GGA functional, with spin. DFT starts from a learned potential's guess (PET-MAD or PET-OMat) where that lies near the starting structure, and from the starting structure too where the guess goes far. A few collinear magnetic orders are tried wherever a moment survives, and the relaxation keeps the starting symmetry unless such an order lowers it. All this is at 0 K, for perfectly ordered crystals, without zero-point energy, spin–orbit coupling, a Hubbard U or long-range dispersion forces. ABINIT's PAW files are the JTH set, which was made with PBE."}, "values": {"volume_Å3_per_atom": 26.61, "density_g_per_cm3": 2.83, "formation_energy_eV_per_atom": -1.245, "band_gap_eV": 2.21, "least_direct_gap_eV": 2.41, "magnetic_order": "none"}, "structure": {"origin_choice": 2, "cell": {"a": 5.547, "b": 13.209, "c": 23.243}, "sites": [["K", "16g", 0.125, 0.125, 0.4463], ["Cu", "8a", 0.125, 0.125, 0.125], ["Nb", "8b", 0.125, 0.125, 0.625], ["S", "32h", 0.1188, 0.275, 0.9304]], "relaxed_in": "r²SCAN", "starting_structure": "a measured one from the Crystallography Open Database", "before_relaxation": {"space_group": "Fddd", "origin_choice": 2, "cell": {"a": 5.585, "b": 13.132, "c": 23.126}, "sites": [["K", "16g", 0.125, 0.125, 0.4465], ["Cu", "8a", 0.125, 0.125, 0.125], ["Nb", "8b", 0.125, 0.125, 0.625], ["S", "32h", 0.1139, 0.274, 0.931]]}}, "measured": ["Measured at an unlisted temperature: a = 5.585 Å, b = 13.132 Å and c = 23.126 Å (Zeitschrift für Kristallographie 211, 931, 1996; COD 8103944). The relaxed volume is 0.4% larger. In the measured cell, the relaxed fractional coordinates put every atom within 0.04 Å of its measured place."], "notes_on_the_results": {"notes": ["Relaxed K₂CuNbS₄: space group Fddd, 16 atoms in the primitive cell, 26.61 Å³ per atom, 2.83 g/cm³", "Neighbours: K has 8 S at 3.40 to 3.55 Å. Cu has 4 S at 2.33 Å and 2 Nb at 2.77 Å [CuS₄ tetrahedron, angles 105 to 113°]. Nb has 4 S at 2.29 Å and 2 Cu at 2.77 Å [NbS₄ tetrahedron]. S has 1 Nb at 2.29 Å, 1 Cu at 2.33 Å (Nb–S–Cu 74°) and 4 K at 3.40 to 3.55 Å. The shortest K–Cu distance is 3.95 Å and K–Nb 3.95 Å.", "Formation energy: −1.245 eV per atom, from bcc K (space group Im-3m), fcc Cu (space group Fm-3m), bcc Nb (space group Im-3m) and orthorhombic S₈ (space group Fddd).", "Magnetism: no moments survive from a start with parallel spins.", "Band gap (r²SCAN): 2.21 eV, indirect, from a point near k = (0.47, 0, 0) to a point near k = (0, 0, 0.67). The least direct gap is 2.41 eV, at a point near k = (0.47, 0, 0). Here k is in the reciprocal axes of the conventional cell."]}, "run_times": {"this_calculation": ["ABINIT, r²SCAN single point, 2 runs (16 atoms): 10 min (15 k-points, spin-polarised, light settings) and 13 min (81 k-points) on 16 vCPUs (Intel Xeon).", "The learned potential PET-OMat, finite-difference Hessian to precondition DFT's relaxation (16 atoms): 11 s on 4 vCPUs (Intel Xeon).", "ABINIT, r²SCAN relaxation (16 atoms, 15 k-points, 3 steps): 17 min on 16 vCPUs (Intel Xeon).", "ABINIT, r²SCAN single point with band energies (16 atoms, 20 k-points, bands at 85 k-points): 15 min on 16 vCPUs (Intel Xeon).", "Together these used 15 vCPU-hours."]}}